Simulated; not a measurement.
{"material": "amorphous SiO₂/largely crystalline HfO₂ with an oxide layer of 75% V and 25% Be", "family": "dipole layers between amorphous silica and largely crystalline hafnia", "design": {"dopant": "Be", "codopant": "V", "share": 75}, "added_cations_1e14_per_cm2": {"Be": 1.81, "V": 5.44}, "method": "Learned potentials made this structure. NEP89 quenched the two films, and PET-MAD relaxed them, and then, with every mass set to 25 u, melted the middle of the stack at 5000 K, held it at 3200 K for 4.5 ps, cooled it to 1400 K in 9 ps and then to 100 K, and relaxed it. r²SCAN at 500 eV (PAW, Γ point, dipole correction) then relaxed it for up to 12 steps, towards 0.12 eV/Å. Atoms tagged 0 stayed where the potentials put them, and those tagged 2 moved as one body. The undoped stacks' and crystalline oxides' values were calculated beforehand in the DFT code, with the same PAW files. A threshold shift is the vacuum step of a blank, which is the same stack with a layer of HfO₂, less this stack's.", "check_against_measurements": "This method missed its check: for six elements, differences between mean shifts were 0.32 V off, where 0.25 was allowed and predicting no change gives 0.44. That supports a large change's direction, and not its size. The other quantities are unchecked. No measured shift was compared for Be. No measured shift was compared for V.", "limits": "There is no silicon channel, gate metal or fixed charge, and the layer was put at the interface by hand. The potentials have no explicit long-range electrostatics. PET-MAD's energies favour large dipoles more than r²SCAN's do, so it probably exaggerates differences between layers. The slab's free faces can set its gap. The melt's height is fixed by an assumed volume for each oxide, which the added thickness mostly repeats.", "note": "This is one small glass. Its step scatters from glass to glass by 0.6 to 1.2 V, depending on the layer, so only the mean of many is a prediction. A state's shares are as the DFT code divides it among the atoms, and another division would give other shares.", "zero_of_the_shifts": "The blank only adds HfO₂ to HfO₂, which should shift nothing, yet its vacuum step lies 0.26 ± 0.05 V from that of the stack with no layer, for an unknown cause. So the zero of these shifts is unsure by about that much, and those from the blank were mostly more negative than the measured ones.", "threshold_shift_of_all_cells_V": {"mean": 0.0, "standard_error": 0.072, "cells": 127, "mean_from_the_stack_with_no_layer": 0.265}, "r2SCAN": {"vacuum_step_hafnia_less_silica_eV": -1.51, "slab_gap_eV": 2.186, "highest_filled_state_shares": {"O": 0.95, "Si": 0.0, "Hf": 0.05, "V": 0.0, "Be": 0.0}, "lowest_empty_state_shares": {"O": 0.26, "Si": 0.0, "Hf": 0.01, "V": 0.72, "Be": 0.01}, "threshold_shift_V": 0.736, "largest_force_left_eV_per_angstrom": 0.105, "dopants": {"Be": {"effective_coordination_number": 3.42, "oxygen_bond_angstrom": 1.59, "share_of_its_oxygens_on_Si": 0.0, "share_of_its_oxygens_on_Hf": 0.5}, "V": {"effective_coordination_number": 3.57, "oxygen_bond_angstrom": 1.709, "share_of_its_oxygens_on_Si": 0.1, "share_of_its_oxygens_on_Hf": 0.35}}, "Si_O_Si_bridges": 47, "oxygens_on_one_Si": 2, "O_O_bonds": 0}, "structure_from_the_learned_potentials": {"cell_angstrom": [10.5, 10.5, 30.0], "elements": "O O O O O O Si O O O O Si O Si O O O O O O Si Si O O O Si O O Si Si O O Si O O O Si Si O O O Si O Si O Si O O O O O Si Si Si O O Si Si O Si O Si O Si O O O Si O O O Si O O O Hf O O O Hf Hf Hf O O O Hf Hf O O O O O O O O O O O Hf O O Hf O Hf O Hf O O Hf Hf O O Hf O O Hf Hf Hf O O O O O Hf Hf Hf O O O O O O Hf O O O Hf Hf O O Hf Hf O O O V O V V O O O V O O Be O O O O V O O O O V O O Be", "tags": "1000110101101101010001000110101111010011010010111001100011011011001000101211222212112122121222211111122121122121211221122221211112122112111222121111111111111111111111111", "positions_angstrom": [[0.141, 5.479, 12.784], [0.661, 9.747, 8.449], [6.392, 0.08, 6.184], [7.056, 6.276, 8.074], [9.151, 1.111, 12.012], [6.577, 4.405, 9.891], [3.548, 4.322, 8.696], [0.866, 0.291, 13.103], [1.014, 5.761, 5.826], [2.226, 8.71, 10.414], [7.234, 8.135, 16.243], [2.032, 4.522, 6.125], [3.82, 7.005, 11.804], [6.417, 9.323, 10.247], [0.21, 8.219, 6.331], [8.568, 2.07, 9.717], [8.786, 9.761, 7.173], [3.6, 5.431, 9.835], [6.623, 9.384, 8.598], [3.448, 2.837, 9.343], [7.683, 5.137, 9.004], [3.555, 8.549, 11.358], [4.848, 4.446, 7.726], [6.923, 8.059, 6.248], [3.56, 4.6, 5.473], [10.323, 6.056, 9.783], [4.983, 4.512, 11.905], [0.083, 6.417, 8.237], [1.653, 10.043, 9.686], [8.781, 2.547, 8.198], [7.1, 8.06, 11.058], [2.486, 4.69, 12.132], [1.749, 9.488, 13.467], [3.167, 9.401, 12.687], [0.452, 0.403, 6.07], [0.631, 2.82, 12.173], [10.4, 6.648, 6.627], [6.131, 1.59, 6.751], [0.586, 4.702, 10.289], [8.931, 7.49, 12.855], [1.228, 3.154, 5.676], [0.935, 4.378, 11.861], [7.602, 1.926, 7.31], [0.953, 1.858, 6.637], [0.164, 7.226, 10.851], [5.069, 4.354, 6.119], [8.742, 5.832, 9.988], [4.848, 9.155, 10.612], [7.093, 2.795, 11.821], [2.431, 1.623, 7.246], [10.278, 2.245, 7.691], [0.259, 1.245, 11.959], [7.891, 1.55, 11.103], [3.51, 1.493, 8.438], [5.62, 2.829, 5.799], [5.017, 1.381, 7.905], [7.416, 7.151, 12.398], [6.524, 4.289, 11.513], [8.871, 6.285, 6.141], [3.737, 5.426, 11.452], [0.866, 0.639, 10.583], [7.275, 6.494, 6.482], [7.316, 5.527, 12.187], [10.435, 7.08, 12.464], [2.263, 4.556, 7.737], [8.531, 4.134, 8.066], [6.954, 0.258, 10.82], [10.399, 9.663, 7.003], [6.222, 5.468, 5.727], [3.064, 0.186, 9.248], [0.943, 8.086, 13.239], [7.186, 9.444, 7.063], [5.63, 1.5, 18.911], [4.013, 10.256, 24.515], [5.649, 9.48, 18.762], [9.22, 8.205, 20.395], [9.25, 2.61, 22.513], [7.51, 7.816, 24.469], [7.515, 10.259, 24.518], [5.761, 3.857, 24.097], [5.776, 2.876, 20.364], [7.512, 1.199, 22.992], [6.437, 7.464, 13.661], [7.642, 1.484, 20.602], [4.011, 2.563, 24.464], [0.579, 0.145, 19.138], [4.016, 6.444, 22.991], [9.263, 0.08, 22.704], [2.238, 6.629, 19.01], [4.01, 5.007, 24.523], [2.338, 9.375, 18.715], [2.256, 2.603, 22.512], [0.516, 5.003, 24.527], [9.258, 7.857, 22.512], [5.765, 0.08, 22.7], [2.252, 1.437, 18.986], [5.796, 4.265, 18.817], [5.77, 6.73, 18.933], [2.299, 2.834, 20.422], [7.409, 9.209, 20.598], [0.788, 4.465, 17.12], [5.765, 9.108, 24.09], [5.758, 2.607, 22.509], [4.087, 5.456, 19.252], [7.511, 5.008, 24.527], [9.296, 2.886, 20.347], [0.572, 9.213, 20.58], [0.506, 2.561, 24.468], [9.26, 3.858, 24.102], [5.706, 8.131, 20.378], [5.764, 5.328, 22.707], [3.996, 1.466, 20.855], [7.512, 6.447, 22.997], [4.022, 6.728, 20.868], [7.524, 6.705, 20.857], [2.266, 9.105, 24.09], [0.516, 6.441, 22.995], [7.284, 0.134, 19.027], [10.017, 1.959, 18.464], [2.272, 7.852, 22.505], [7.505, 2.565, 24.47], [4.02, 7.814, 24.463], [9.264, 5.331, 22.715], [2.27, 8.055, 20.413], [4.012, 1.194, 22.99], [0.455, 5.514, 19.179], [0.477, 6.715, 20.869], [9.194, 9.852, 19.052], [0.414, 1.462, 20.834], [0.521, 7.812, 24.462], [7.545, 4.023, 20.654], [2.264, 5.325, 22.705], [9.263, 9.11, 24.095], [9.176, 4.285, 18.738], [9.265, 6.792, 18.923], [0.514, 10.252, 24.521], [7.494, 5.494, 19.238], [3.999, 0.228, 19.134], [2.42, 4.176, 18.867], [2.261, 0.077, 22.701], [0.511, 1.193, 22.994], [2.262, 3.857, 24.097], [6.285, 5.589, 16.133], [5.765, 7.856, 22.505], [5.959, 2.881, 16.008], [6.175, 7.283, 15.433], [4.581, 7.734, 15.89], [7.463, 1.951, 15.891], [2.03, 9.321, 16.745], [3.375, 0.262, 16.923], [4.45, 4.619, 14.544], [3.961, 9.267, 20.613], [2.728, 1.646, 15.927], [7.542, 1.238, 14.491], [4.062, 3.995, 20.697], [3.437, 6.921, 16.471], [3.242, 1.647, 14.448], [2.066, 7.642, 16.613], [2.072, 9.745, 15.031], [0.912, 2.047, 16.104], [10.316, 2.992, 17.038], [0.528, 9.918, 17.111], [7.64, 0.795, 17.125], [3.34, 3.134, 16.584], [8.915, 3.116, 16.092], [4.994, 4.373, 15.988], [3.665, 5.465, 17.044], [0.512, 4.026, 20.557], [2.462, 4.291, 17.297]]}, "structure_after_r2SCAN": {"cell_angstrom": [10.5, 10.5, 30.0], "elements": "O O O O O O Si O O O O Si O Si O O O O O O Si Si O O O Si O O Si Si O O Si O O O Si Si O O O Si O Si O Si O O O O O Si Si Si O O Si Si O Si O Si O Si O O O Si O O O Si O O O Hf O O O Hf Hf Hf O O O Hf Hf O O O O O O O O O O O Hf O O Hf O Hf O Hf O O Hf Hf O O Hf O O Hf Hf Hf O O O O O Hf Hf Hf O O O O O O Hf O O O Hf Hf O O Hf Hf O O O V O V V O O O V O O Be O O O O V O O O O V O O Be", "tags": "1000110101101101010001000110101111010011010010111001100011011011001000101211222212112122121222211111122121122121211221122221211112122112111222121111111111111111111111111", "positions_angstrom": [[0.162, 5.462, 12.785], [0.661, 9.747, 8.449], [6.392, 0.08, 6.184], [7.056, 6.276, 8.074], [9.145, 1.079, 12.006], [6.574, 4.404, 9.887], [3.548, 4.322, 8.696], [0.853, 0.284, 13.153], [1.014, 5.761, 5.826], [2.24, 8.668, 10.37], [7.185, 8.164, 16.21], [2.032, 4.522, 6.125], [3.781, 6.984, 11.832], [6.418, 9.308, 10.242], [0.21, 8.219, 6.331], [8.572, 2.062, 9.717], [8.786, 9.761, 7.173], [3.602, 5.429, 9.84], [6.623, 9.384, 8.598], [3.448, 2.837, 9.343], [7.683, 5.137, 9.004], [3.545, 8.522, 11.345], [4.848, 4.446, 7.726], [6.923, 8.059, 6.248], [3.56, 4.6, 5.473], [10.322, 6.048, 9.779], [4.988, 4.508, 11.908], [0.083, 6.417, 8.237], [1.662, 10.021, 9.68], [8.781, 2.547, 8.198], [7.116, 8.051, 11.055], [2.488, 4.635, 12.117], [1.745, 9.474, 13.477], [3.138, 9.404, 12.652], [0.452, 0.403, 6.07], [0.604, 2.797, 12.157], [10.4, 6.648, 6.627], [6.131, 1.59, 6.751], [0.58, 4.691, 10.284], [8.933, 7.46, 12.862], [1.228, 3.154, 5.676], [0.93, 4.351, 11.849], [7.602, 1.926, 7.31], [0.953, 1.858, 6.637], [0.169, 7.212, 10.856], [5.069, 4.354, 6.119], [8.741, 5.833, 9.989], [4.854, 9.113, 10.614], [7.095, 2.779, 11.809], [2.431, 1.623, 7.246], [10.278, 2.245, 7.691], [0.254, 1.212, 11.973], [7.891, 1.532, 11.095], [3.51, 1.493, 8.438], [5.62, 2.829, 5.799], [5.017, 1.381, 7.905], [7.422, 7.131, 12.385], [6.524, 4.274, 11.505], [8.871, 6.285, 6.141], [3.73, 5.406, 11.456], [0.877, 0.579, 10.62], [7.275, 6.494, 6.482], [7.328, 5.509, 12.176], [10.44, 7.06, 12.467], [2.263, 4.556, 7.737], [8.531, 4.134, 8.066], [6.948, 0.242, 10.816], [10.399, 9.663, 7.003], [6.222, 5.468, 5.727], [3.064, 0.186, 9.248], [0.939, 8.073, 13.245], [7.186, 9.444, 7.063], [5.677, 1.44, 18.942], [4.061, 10.22, 24.538], [5.7, 9.421, 18.79], [9.271, 8.162, 20.419], [9.297, 2.573, 22.537], [7.557, 7.78, 24.493], [7.563, 10.222, 24.541], [5.808, 3.821, 24.121], [5.831, 2.825, 20.384], [7.56, 1.162, 23.016], [6.422, 7.421, 13.641], [7.7, 1.442, 20.611], [4.059, 2.527, 24.488], [0.63, 0.087, 19.161], [4.063, 6.407, 23.015], [9.31, 0.043, 22.727], [2.286, 6.572, 19.035], [4.058, 4.97, 24.546], [2.386, 9.311, 18.727], [2.303, 2.567, 22.536], [0.563, 4.967, 24.551], [9.305, 7.821, 22.535], [5.812, 0.044, 22.724], [2.302, 1.376, 19.009], [5.847, 4.206, 18.837], [5.822, 6.676, 18.962], [2.35, 2.777, 20.444], [7.455, 9.169, 20.628], [0.858, 4.402, 17.15], [5.813, 9.072, 24.113], [5.806, 2.57, 22.533], [4.142, 5.396, 19.283], [7.558, 4.972, 24.55], [9.357, 2.839, 20.371], [0.627, 9.169, 20.61], [0.553, 2.525, 24.491], [9.307, 3.822, 24.125], [5.755, 8.082, 20.402], [5.812, 5.291, 22.731], [4.045, 1.424, 20.875], [7.56, 6.41, 23.021], [4.07, 6.681, 20.887], [7.575, 6.666, 20.878], [2.314, 9.069, 24.114], [0.564, 6.404, 23.018], [7.333, 0.078, 19.05], [10.084, 1.912, 18.483], [2.319, 7.816, 22.529], [7.553, 2.528, 24.494], [4.067, 7.778, 24.486], [9.311, 5.295, 22.739], [2.318, 8.001, 20.433], [4.06, 1.158, 23.013], [0.502, 5.464, 19.203], [0.523, 6.671, 20.885], [9.245, 9.791, 19.066], [0.464, 1.414, 20.854], [0.568, 7.775, 24.485], [7.599, 3.978, 20.678], [2.312, 5.289, 22.728], [9.311, 9.073, 24.119], [9.236, 4.232, 18.758], [9.317, 6.751, 18.948], [0.561, 10.216, 24.544], [7.546, 5.44, 19.267], [4.049, 0.168, 19.168], [2.481, 4.108, 18.897], [2.308, 0.041, 22.725], [0.559, 1.157, 23.018], [2.309, 3.82, 24.121], [6.282, 5.595, 16.132], [5.813, 7.819, 22.529], [6.043, 2.88, 16.002], [6.153, 7.272, 15.412], [4.548, 7.685, 15.868], [7.521, 1.909, 15.893], [2.073, 9.271, 16.757], [3.445, 0.189, 16.947], [4.456, 4.573, 14.553], [4.003, 9.221, 20.646], [2.823, 1.588, 15.973], [7.579, 1.149, 14.515], [4.118, 3.951, 20.727], [3.43, 6.859, 16.482], [3.309, 1.582, 14.484], [2.06, 7.586, 16.64], [2.125, 9.683, 15.037], [1.006, 1.985, 16.16], [10.388, 2.932, 17.056], [0.583, 9.896, 17.123], [7.676, 0.78, 17.152], [3.419, 3.09, 16.621], [8.989, 3.043, 16.097], [5.024, 4.336, 15.992], [3.7, 5.423, 17.065], [0.566, 3.982, 20.584], [2.528, 4.24, 17.338]]}, "run_times": ["melt and quench of 2 cells with the learned potential PET-MAD, 64 runs (169 atoms): 3,076 to 5,686 s each on 4 vCPUs (AMD EPYC, Intel Xeon).", "r²SCAN relaxation, 127 runs (169 atoms): 107 to 1,197 s each on 16 vCPUs (AMD EPYC, Intel Xeon).", "HSE06 single point, 4 runs (169 atoms): 589 to 665 s each on 16 vCPUs (AMD EPYC)."]}